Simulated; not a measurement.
{"formula": "La8MgGa2", "space_group": "Immm", "property": "Bader charges", "method": {"name": "r²SCAN, with Bader's analysis of the density", "program": "our DFT code", "known_error": "In our tests on over 100 crystals, our DFT code's and VASP's mean charges of an element differed by 0.01 e in the median, and by about 0.3 e at most, in perchlorates, where our DFT code's match a calculation with all the electrons."}, "notes": ["Sites are numbered by element in the order of the structure's list, and are given only where an element's atoms differ by 0.05 e or more.", "A Bader charge is not an oxidation state: in a salt it's usually smaller, and in an alloy it also counts how the atoms share the space.", "Our own script averages the atoms' charges, and gives any maximum of the density on a bond between two like atoms of a non-metal or metalloid to those atoms.", "Electrons between the atoms, as in an electride, count as an atom's unless the density has a maximum there."], "values": {"mean_charges_e": {"La": 0.48, "Mg": -0.58, "Ga": -1.64}, "charges_of_unlike_sites_e": {"La1": 0.32, "La2": 0.38, "La3": 0.62}, "mean_basin_volumes_Å3": {"La": 31.7, "Mg": 29.7, "Ga": 32.1}}, "structure": {"cell": {"a": 5.029, "b": 8.997, "c": 15.369}, "sites": [["La", "4g", 0, 0.336, 0], ["La", "4i", 0, 0, 0.1565], ["La", "8l", 0, 0.2195, 0.3426], ["Mg", "2b", 0, 0.5, 0.5], ["Ga", "4j", 0.5, 0, 0.3034]], "relaxed_in": "r²SCAN", "starting_structure": "a calculated one from the Alexandria database"}, "ground_state": {"method": "r²SCAN", "program": "our DFT code", "energy_above_hull_meV_per_atom": 73, "magnetic_order": "none"}, "run_times": {"this_property": ["Our DFT code, r²SCAN single point with Bader charges (11 atoms, 240 k-points): 57 s on 4 vCPUs (Intel Xeon)."]}}